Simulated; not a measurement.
{"formula": "Y3Ni19B10", "space_group": "C2/m", "property": "orbital make-up of the electronic states", "method": {"name": "r²SCAN, with Löwdin's projections of the states", "program": "our DFT code", "known_error": "In our tests on 61 crystals, our DFT code and VASP agreed within 0.05 eV on a centre and 1 point on a share nine times in ten, but another choice of orbitals often changes a share by 10 to 60% of itself, and typically moves a centre by 0.1 eV, or by 0.3 for an early metal's d and 0.7 for a metal's p."}, "notes": ["Our DFT code projects the states on free atoms' orbitals, made orthogonal by Löwdin's method, and our own script averages over energy, so counts and shares are approximate.", "A shell's centre is the mean energy of the middle 80% of its filled states, over all its element's atoms, and its marks are the means around their 10% and 90% points. Its count includes its share of the bonds, so a formally empty shell has one too.", "Energies are from the Fermi level, and states are counted down to −12 eV, or −17 for Y 4d and B 2p. A shell may have gaps between its marks, so its centre is a mean and needn't be a level. Weight in a distant band can pull a mark far out, and the centre too.", "Densities of states are of both spins, and are converged to about 5%, except beside narrow peaks and in dips. Those at the Fermi level are averaged over about 0.1 eV, so beside a steep edge they take in its tail.", "The rest of the states lies in shells that aren't named, such as most elements' outer s, or in no orbital, as between the atoms. Most metals' empty p shells aren't projected on, so their neighbours' counts and shares take in part of that weight.", "The d shell of Y is wide enough to take in part of the neighbours' states, so its weight in the filled states and at the Fermi level can be too high."], "values": {"filled_shells": {"Y 4d": {"electrons_per_atom": 2.2, "centre_eV": -3.47, "lower_mark_eV": -8.0, "upper_mark_eV": -0.9}, "Ni 3d": {"electrons_per_atom": 8.8, "centre_eV": -2.44, "lower_mark_eV": -4.6, "upper_mark_eV": -0.9}, "B 2p": {"electrons_per_atom": 2.8, "centre_eV": -4.62, "lower_mark_eV": -7.7, "upper_mark_eV": -1.4}}, "states_at_the_fermi_level_per_eV_per_atom": 0.51, "mean_states_per_eV_per_atom_in_ranges_from_the_fermi_level": {"−1.5 to 0 eV": 1.02, "−0.3 to 0 eV": 0.47, "0 to 0.3 eV": 0.49, "0 to 1.5 eV": 0.4}, "shares_at_the_fermi_level_percent": {"Ni 3d": 69, "B 2p": 17, "Y 4d": 6, "the rest": 8}, "states_at_the_fermi_level_per_eV_per_atom_of_its_element": {"Y 4d": 0.32, "Ni 3d": 0.6, "B 2p": 0.28}}, "structure": {"cell": {"a": 13.057, "b": 8.67, "c": 5.731, "beta": 91.44}, "sites": [["Y", "2a", 0, 0, 0], ["Y", "4i", 0.3745, 0, 0.6123], ["Ni", "2c", 0, 0, 0.5], ["Ni", "4i", 0.1625, 0, 0.7012], ["Ni", "4i", 0.1839, 0, 0.2701], ["Ni", "4i", 0.3781, 0, 0.1246], ["Ni", "8j", 0.0299, 0.258, 0.6988], ["Ni", "8j", 0.1281, 0.25, 0.0741], ["Ni", "8j", 0.2183, 0.2634, 0.6986], ["B", "4g", 0, 0.382, 0], ["B", "8j", 0.1181, 0.1817, 0.43], ["B", "8j", 0.2455, 0.1038, 0.9738]], "relaxed_in": "r²SCAN", "starting_structure": "a calculated one from the Materials Project"}, "ground_state": {"method": "r²SCAN", "program": "our DFT code", "energy_above_hull_meV_per_atom": 13, "magnetic_order": "none"}, "notes_on_the_results": {"notes": ["Within 1.5 eV of the Fermi level the density of states, per eV and atom and averaged over about 0.1 eV, is highest (2.12) at the lower end of that range. Within 1.5 eV of the Fermi level it is lowest (0.33) at +0.70 eV."]}, "run_times": {"this_property": ["Our DFT code, r²SCAN single point with density of states (32 atoms, 150 k-points, 972-point k-mesh for the density of states): 4.1 min on 16 vCPUs (AMD EPYC)."]}}